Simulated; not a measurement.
{"formula": "Ag2MgGeSe4", "space_group": "I-4", "property": "surface energy and band edges", "of": {"face": "(0 0 1)", "terminations": ["Ag (out of AgMg), with 2 Se at 1.47 Å beneath it as cut", "Mg (out of AgMg), with 2 Se at 1.47 Å beneath it as cut"]}, "method": {"name": "r²SCAN+rVV10 on a slab", "program": "dft"}, "notes": ["The cut shares one plane's atoms unevenly between the two sides, and a face that ends in a whole plane can have very different values.", "The cut breaks 5.6 Ag–Se (2.62 Å) and 5.6 Mg–Se (2.56 Å) bonds per nm², for the two new faces together.", "The slab's two sides differ, so its energy and stress are their means, and any pair of numbers is in the order of the terminations.", "The slab is bare and stoichiometric. A learned potential (PET-OMat) chose its cut.", "The remaining notes are on the crystal's structure and ground state.", "r²SCAN+rVV10 puts Cu's and Ag's filled d levels too high, so such a compound's gap is typically 0.6 to 1.1 eV too narrow, and can close."], "caution": "Some of these results are doubtful; see the notes after them.", "structure": {"cell": {"a": 5.997, "c": 11.311}, "sites": [["Ag", "2a", 0, 0, 0], ["Ag", "2c", 0, 0.5, 0.25], ["Mg", "2b", 0, 0, 0.5], ["Ge", "2d", 0, 0.5, 0.75], ["Se", "8g", 0.2252, 0.2665, 0.63]], "relaxed_in": "r²SCAN+rVV10", "starting_structure": "a calculated one from the Alexandria database", "slab": {"atoms": 32, "thickness_A": 22.6, "surface_cell": {"a": 6.0, "b": 6.0, "gamma": 90.0}}}, "values": {"mean_surface_energy_J_per_m2": null, "ionisation_energy_eV": null, "electron_affinity_eV": null}, "ground_state": {"method": "r²SCAN+rVV10", "program": "dft", "energy_above_hull_meV_per_atom": 29, "magnetic_order": "none"}, "notes_on_the_results": {"notes": ["As cut, the slab has an electric field inside, from a polar cut or from charge that passes between its sides, and it wasn't relaxed. Another termination of this face needn't have one. Such a field tilts a slab's levels, and makes its energy depend on its thickness. So its figures are unreliable, and none is given as a value."], "on_the_method": {"known_error": "None applies, since it gives no value."}}, "run_times": {"this_property": ["The learned potential PET-OMat, first guess at the structure, which DFT may not use (8 atoms): 7 s on 4 vCPUs (AMD EPYC).", "The learned potential PET-OMat, screening and relaxations of candidate slabs, 5 runs (at most 128 atoms): from 73 s (1 face) to 7.9 min (14 faces) on 16 vCPUs (AMD EPYC), summing to 14 min.", "r²SCAN+rVV10 single point, 35 runs: from 12 s (16 atoms, 96 k-points) to 7.4 min (96 atoms, 28 k-points, cell with vacuum) on 16 vCPUs (AMD EPYC), summing to 61 min.", "r²SCAN+rVV10 single point, 6 runs: from 17 s (8 atoms, 128 k-points) to 49 s (16 atoms, 80 k-points) on 4 vCPUs (AMD EPYC), summing to 2.9 min.", "r²SCAN+rVV10 relaxation in a fixed cell, 7 runs (cell with vacuum): from 55 s (32 atoms, 8 k-points, 7 steps) to 4.6 min (80 atoms, 6 k-points, 9 steps) on 16 vCPUs (AMD EPYC), summing to 16 min.", "r²SCAN+rVV10 single point with band energies, 3 runs (cell with vacuum): from 1.9 min (48 atoms, 16 k-points, bands at 20 k-points) to 4.1 min (80 atoms, 12 k-points, bands at 14 k-points) on 16 vCPUs (AMD EPYC), summing to 8.0 min.", "r²SCAN+rVV10 single point with band energies, 2 runs (8 atoms, bands at 1 k-point): 9 s (75 k-points) and 11 s (5×5×5 k-mesh) on 4 vCPUs (AMD EPYC).", "HSE06 single point with band energies (8 atoms, 75 k-points, bands at 2 k-points): 35 s on 16 vCPUs (AMD EPYC).", "HSE06 single point (32 atoms, 6 k-points, cell with vacuum): 17 min on 16 vCPUs (AMD EPYC).", "Together these used 31 vCPU-hours.", "These runs were for 9 cuts of its faces together."]}}